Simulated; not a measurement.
{"formula": "SrCaMgSbAs", "space_group": "Cmc2_1", "property": "point defect", "of": {"defect": "O on Sb's site"}, "method": {"name": "r²SCAN+rVV10 supercell at one k-point, searched from several starting structures in PBEsol, corrected for its size, and set against HSE06's band edges", "program": "VASP 6.6.1, with our DFT code for the band edges and the permittivity, and pydefect 0.10.1 for the correction"}, "notes": ["Charges from +1 to −1 were calculated, in a supercell of 50 atoms whose images lie 11.7 Å apart. There, at one mean-value k-point, away from Γ, VASP relaxed eleven defect structures with PBEsol, and then, with r²SCAN+rVV10, the best at each charge that the defect held. A relaxation stops, often at its first step in the second functional, once it is predicted to gain under 4 meV more in the first or 8 meV in the second, and that gain is counted. One that runs out of steps may have up to 50 meV left. The size correction (after Kumagai and Oba) uses a static permittivity of 13.5 to 15.1 by axis.", "O₂ is taken as no richer than at 1000 K and 1 bar, and all else is at 0 K.", "The remaining notes are on the crystal's structure and ground state.", "The gap in r²SCAN+rVV10 is typically 20 to 30% too narrow, by our tests.", "With spin–orbit coupling a gap in r²SCAN+rVV10 is usually too narrow, so it needn't be nearer the real one than the gap without."], "caution": "Some of these results are doubtful; see the notes after them.", "values": {"host_band_gap_eV": 1.56, "stable_charges": [1, 0, -1], "transition_levels": [{"charges": "+1/0", "above_valence_band_eV": 1.19, "below_conduction_band_eV": 0.37}, {"charges": "0/-1", "above_valence_band_eV": 1.51, "below_conduction_band_eV": 0.05}], "formation_energy_with_fermi_level_at_valence_band_top_eV": {"+1": 2.03, "0": 3.23, "-1": 4.73}, "formation_energy_with_fermi_level_in_mid_gap_eV": 2.81, "growth_for_these_energies": {"favours_the_defect": "most", "chemical_potentials_from_elements_at_0_K_eV": {"O": -6.23, "Sb": -1.75}, "in_equilibrium_with": ["solid SrMg₂As₂ from the Materials Project", "solid Ca₅Sb₂As (structure by analogy)", "solid Sr₂MgSb₂ from OQMD", "solid Sr₂Ca₂Sb₂O from OQMD"]}, "unpaired_electrons": {"+1": 0, "0": 1, "-1": 0}, "capture_of_a_carrier": {"charge_before": 0, "captures": "hole", "zero_phonon_line_eV": 1.19, "relaxation_energy_eV": 0.77, "mean_phonon_energy_meV": null, "huang_rhys_factor": null, "classical_barrier_to_nonradiative_capture_eV": null, "emission_peak_if_radiative_eV": null, "emission_width_at_300_K_eV": null}}, "structure": {"cell": {"a": 4.494, "b": 17.094, "c": 7.605}, "sites": [["Sr", "4a", 0, 0.2106, 0], ["Ca", "4a", 0, 0.0344, 0.3557], ["Mg", "4a", 0, 0.4036, 0.1879], ["Sb", "4a", 0, 0.4348, 0.5639], ["As", "4a", 0, 0.1676, 0.5975]], "relaxed_in": "r²SCAN+rVV10", "starting_structure": "a calculated one from the Open Quantum Materials Database"}, "ground_state": {"method": "r²SCAN+rVV10", "program": "our DFT code", "energy_above_hull_meV_per_atom": 0, "magnetic_order": "none"}, "notes_on_the_results": {"notes": ["Aligned by the mean electrostatic potential, HSE06's valence-band top lies 0.20 eV below r²SCAN+rVV10's, and its conduction-band bottom 0.08 eV above r²SCAN+rVV10's, whose gap is 1.29 eV with the supercell's settings. These values leave out spin–orbit coupling, which narrows the ground state's gap by 0.14 eV. Unless it is said below, a deep level stays put while those edges move, so its depth changes by that edge's shift.", "At a charge of +1, it has 2 Mg at 2.07 to 2.10 Å and 2 Ca at 2.37 Å, where Sb had 2 Mg at 2.91 Å, 4 Ca at 3.20 to 3.23 Å and 2 Sr at 3.39 Å (of which 2 Sr are now 4.27 Å away and 2 Ca are now 3.92 to 3.96 Å away), and lies 1.3 Å off the site. At a charge of 0, with one unpaired electron and 58% of the atoms' spin on one Mg, one O, two As and one Sr, it has 1 Mg at 1.97 Å and 3 Ca at 2.29 to 2.36 Å, where Sb had 2 Mg at 2.91 Å, 4 Ca at 3.20 to 3.23 Å and 2 Sr at 3.39 Å (of which 2 Sr are now 4.47 to 4.78 Å away, 1 Ca is now 3.62 Å away and 1 Mg is now 4.13 Å away), and lies 1.3 Å off the site, and 2 Ca atoms have moved 0.7 to 0.8 Å towards the defect's site. At a charge of −1, it has 1 Mg at 1.95 Å and 3 Ca at 2.26 to 2.30 Å, where Sb had 2 Mg at 2.91 Å, 4 Ca at 3.20 to 3.23 Å and 2 Sr at 3.39 Å (of which 2 Sr are now 4.54 to 4.85 Å away, 1 Ca is now 3.66 Å away and 1 Mg is now 4.08 Å away), and lies 1.4 Å off the site, and 2 Ca atoms have moved 0.7 to 0.9 Å towards the defect's site.", "At a charge of 0 the defect can capture a hole from the valence-band top, which frees 1.19 eV. The atoms then rearrange, by 14.9 amu^½ Å in mass-weighted distance, and give 0.77 eV to phonons, so the emission peaks at 0.42 eV. Of that relaxation, 0.13 eV is the correction for the cell's size, mostly for the ions' polarisation beyond it. The motion and its forces are only those within the cell. An atom moves by 1.5 Å or more, so that distance is too long if a like site lies nearer. By the forces that set off that motion, the phonons' mean energy is 20 meV, and so the Huang–Rhys factor is 39. That makes the band 0.29 eV wide at half its height in the cold, and 0.48 eV at 300 K. The two states' parabolas cross 0.06 eV up, which is the classical barrier to capture without light. Any error in HSE06's gap passes into these energies. One pair of parabolas doesn't describe so long a move, so the phonons' energy, the Huang–Rhys factor and the barrier can't be trusted. By these energies so much of what the capture frees goes to phonons that it would hardly give light, so its peak and width are only for information. In our tests in GaN, this method's emission peaks were 0.15 to 0.9 eV too low.", "The level (0/−1) lies inside r²SCAN's own conduction band, and would leave the gap if it moved with that edge to HSE06's. The level (0/−1) lies so near the conduction-band bottom that the charge −1 may not be stable. Only the nearest neighbours are listed, so longer bonds may be left out."], "on_the_method": {"known_error": "Twenty donors' levels were 0.15 eV from measured ones on average, but the seven deeper than 0.1 eV were 0.4 off and the worst 1.4; formation energies were 0.5 eV off for Schottky and Frenkel pairs, nearly all in halides, and a like calculation of neutral oxygen vacancies was 0.8 eV off."}}, "run_times": {"this_property": ["Our DFT code, r²SCAN single point, 2 runs (10 atoms): 16 s (45 k-points) and 40 s (160 k-points) on 4 vCPUs (Intel Xeon).", "Our DFT code, r²SCAN single point with band energies, 2 runs (10 atoms, 45 k-points): 20 s (bands at 8 k-points) and 54 s (bands at 62 k-points) on 4 vCPUs (Intel Xeon).", "Our DFT code, HSE06 single point with band energies (10 atoms, 48 k-points, bands at 1 k-point): 2.4 min on 16 vCPUs (Intel Xeon).", "Our DFT code, r²SCAN single point with band energies (10 atoms, 80 k-points, bands at 4 k-points): 21 s on 4 vCPUs (Intel Xeon).", "Our DFT code, r²SCAN DFPT Γ-point phonons, permittivity and Born charges with their ground state (10 atoms, 80 k-points, further k-points of its own for the field's response): 56 s on 16 vCPUs (AMD EPYC).", "pydefect, finite-size charge corrections, 12 runs: 2 to 3 s each on 4 vCPUs, summing to 27 s.", "Its runs, timed or not, include those on the perfect crystal, and any on an element, but not those behind its hull of competing phases."]}}